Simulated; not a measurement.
{"formula": "BaThWN4", "space_group": "P2_1/m", "property": "effective masses", "method": {"name": "r²SCAN without spin–orbit coupling or phonons, as the bare bands' conductivity masses, averaged over each edge's carriers at 300 K", "program": "The DFT code and BoltzTraP2 26.3.1"}, "notes": ["A carrier's mass is the harmonic mean over directions.", "The distance to the next band is the least at one k-point, among the states within 0.1 eV of the edge.", "In reality an actinide's 5f bands are much changed by spin–orbit coupling and by correlation, which are left out, so the figures for any edge that is made of them are only a rough guide.", "Coordinates of k are in the reciprocal axes of the conventional cell.", "The remaining notes are on the crystal's structure and ground state.", "The gap in r²SCAN is typically 20 to 30% too narrow, by our tests."], "caution": "Some of these results are doubtful; see the notes after them.", "structure": {"cell": {"a": 6.193, "b": 6.023, "c": 7.504, "beta": 107.16}, "sites": [["Ba", "2e", 0.2041, 0.25, 0.4229], ["Th", "2e", 0.2917, 0.25, 0.9494], ["W", "2e", 0.7534, 0.25, 0.8293], ["N", "2e", 0.9477, 0.25, 0.6802], ["N", "2e", 0.953, 0.25, 0.0631], ["N", "4f", 0.4464, 0.5103, 0.1926]], "relaxed_in": "r²SCAN", "starting_structure": "a calculated one from the Alexandria database"}, "values": {"electron_mass_mₑ": 1.2, "electron_masses_by_direction_mₑ": {"along b": 0.91, "at 14° from c": 0.97, "at 14° from the normal to the bc plane": 3.6}, "electron_density_of_states_mass_mₑ": 2.0, "effective_density_of_conduction_states_at_300_K_per_cm3": 7.3e+19, "conduction_bottom_at": "near k = (0.48, 0, −0.13)", "distance_to_the_next_conduction_band_eV": 0.02, "hole_mass_mₑ": 3.8, "hole_masses_by_direction_mₑ": {"along b": 1.7, "at 2° from a": 6.6, "at 2° from the normal to the ab plane": 17}, "hole_density_of_states_mass_mₑ": 5.5, "effective_density_of_valence_states_at_300_K_per_cm3": 3.2e+20, "valence_top_at": "near k = (0.48, 0, −0.13)", "distance_to_the_next_valence_band_eV": 0.08}, "ground_state": {"method": "r²SCAN", "program": "dft", "energy_above_hull_meV_per_atom": 41, "magnetic_order": "none"}, "notes_on_the_results": {"on_the_method": {"known_error": "We have no test on bands as narrow as its holes', whose masses depend strongly on the functional, and whose real carriers often hop as small polarons."}}, "run_times": {"this_property": ["r²SCAN single point with band energies, 6 runs (14 atoms, 36 k-points): from 10 s (bands at 63 k-points) to 28 s (bands at 320 k-points) on 16 vCPUs (Intel Xeon), summing to 1.7 min.", "r²SCAN single point with band energies (14 atoms, 36 k-points, bands at 1 k-point): 7 s on 4 vCPUs (Intel Xeon).", "BoltzTraP2, band interpolation and Boltzmann transport (14 atoms, 6 bands, 708 irreducible k-points): 25 s on 4 vCPUs (AMD EPYC).", "Together these used 30 vCPU-minutes."]}}